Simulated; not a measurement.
{"formula": "CsPbCl3", "space_group": "Pm-3m", "property": "the elastic constants, and the bulk, shear and Young's moduli", "method": {"name": "small strains, starting from the crystal as relaxed in SCAN", "program": "VASP 6.6.1", "run_in": "SCAN", "as_run": ["VASP strained the relaxed crystal, in SCAN."], "in_general": "The cell is strained slightly along each independent direction, its atoms are relaxed, and the elastic constants are read from the stresses, in the ground state's own method and magnetic order. The moduli are Hill's means for a dense polycrystal at 0 K. They say how a perfect crystal gives at first, and nothing of when it yields or breaks. Our DFT code, VASP or ABINIT gives the forces and stresses, and our own scripts fit the constants to them. Outside our DFT code they also relax the atoms, and they correct VASP's stress for its cutoff."}, "notes": ["VASP strained the relaxed crystal, in SCAN."], "caution": "Some of these results are doubtful; see the notes after them.", "values": {"bulk_modulus_in_GPa": 25, "shear_modulus_in_GPa": 11, "Young's_modulus_in_GPa": 28}, "structure": {"cell": {"a": 5.649}, "sites": [["Cs", "1a", 0, 0, 0], ["Pb", "1b", 0.5, 0.5, 0.5], ["Cl", "3c", 0, 0.5, 0.5]], "relaxed_in": "SCAN", "starting_structure": "a calculated one from the Materials Project"}, "notes_on_the_results": {"notes": ["Elastic constants in GPa (atoms relaxed under strains of about 1%): C₁₁ = 59.0, C₁₂ = 8.3, C₄₄ = 5.4.", "A polycrystal, by Hill's mean: bulk modulus 25.2 GPa, shear modulus 10.6 GPa, Young's modulus 27.9 GPa, Poisson's ratio 0.32. The crystal is so anisotropic that the mean is only a rough guide, since Reuss's and Voigt's bounds put the shear modulus between 7.9 and 13.4 GPa."]}, "run_times": {"this_calculation": ["The learned potential PET-OMat, finite-difference Hessian to precondition DFT's relaxation, 2 runs (5 atoms): 1 s each on 4 vCPUs (Intel Xeon).", "VASP, SCAN relaxation in a fixed cell for the elastic constants, 2 runs (5 atoms, 5×5×5 k-mesh, 1 step): 35 to 42 s each on 16 vCPUs (AMD EPYC).", "Together these used 21 vCPU-minutes."]}}